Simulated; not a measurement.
{"formula": "ThC", "space_group": "Fm-3m", "property": "relaxed structure and ground state", "method": {"name": "HSEsol", "program": "dft", "in_general": "The crystal is relaxed with density functional theory in a plane-wave PAW code, using HSEsol, a hybrid of PBEsol with a quarter of exact exchange at short range, with spin. DFT starts from a learned potential's guess (PET-MAD or PET-OMat) where that lies near the starting structure, and from the starting structure too where the guess goes far. A few collinear magnetic orders are tried wherever a moment survives, and the relaxation keeps the starting symmetry unless such an order lowers it. All this is at 0 K, for perfectly ordered crystals, without zero-point energy, spin–orbit coupling, a Hubbard U or long-range dispersion forces. Here r²SCAN relaxes each crystal first and searches its magnetic orders. HSEsol then relaxes it again on a coarser k-mesh, and its energy is corrected to the usual mesh by the change that r²SCAN shows between the two. In HSE06, where we tested it, that leaves an error of about 2 meV per atom in an insulator, and up to 20 in a metal. Where both functionals give a crystal no moments and a gap of over 0.15 eV, and r²SCAN shows that the coarser mesh displaces its structure, that is corrected in the same way.", "caveats": ["HSEsol keeps HSE06's screening length, which HSE06's authors chose partly by its agreement with 13 solids' measured band gaps."]}, "notes": ["Thorium has no stable isotope, so this crystal is radioactive.", "HSEsol began from r²SCAN's result, and ran on a coarser k-mesh. Its energy is corrected to the usual mesh by the change that r²SCAN shows between the two, which in a metal leaves it uncertain by 5 to 20 meV per atom."], "structure": {"cell": {"a": 5.32}, "sites": [["Th", "4a", 0, 0, 0], ["C", "4b", 0.5, 0.5, 0.5]], "relaxed_in": "HSEsol", "starting_structure": "a calculated one from the Materials Project", "before_relaxation": {"space_group": "Fm-3m", "cell": {"a": 5.363}, "sites": [["Th", "4a", 0, 0, 0], ["C", "4b", 0.5, 0.5, 0.5]]}}, "values": {"volume_Å3_per_atom": 18.83, "density_g_per_cm3": 10.76, "formation_energy_eV_per_atom": -0.357, "band_gap_eV": 0.0, "magnetic_order": "none"}, "notes_on_the_results": {"notes": ["Relaxed ThC: space group Fm-3m, 2 atoms in the primitive cell, 18.83 Å³ per atom, 10.76 g/cm³", "Neighbours: Th has 6 C at 2.66 Å and 12 Th at 3.76 Å [ThC₆ octahedron]. C has 6 Th at 2.66 Å.", "Formation energy: −0.357 eV per atom, from fcc Th (space group Fm-3m) and graphite (space group P6_3/mmc).", "Magnetism: no moments. No lower state with moments came from a search in r²SCAN.", "r²SCAN had relaxed the crystal to 19.29 Å³ per atom.", "Band gap (HSEsol): none, so it is a metal."]}, "run_times": {"this_calculation": ["r²SCAN single point, 6 runs (2 atoms): from 3 s (11×11×11 k-mesh, light settings) to 5 s (11×11×11 k-mesh, spin-polarised, light settings) on 4 vCPUs (AMD EPYC), summing to 23 s.", "r²SCAN relaxation, 2 runs (2 atoms, 4 steps): 5 s (14×14×14 k-mesh) and 7 s (5,488 k-points) on 4 vCPUs (AMD EPYC).", "HSEsol relaxation (2 atoms, 11×11×11 k-mesh, 5 steps): 2.7 min on 16 vCPUs (Intel Xeon).", "Together these used 46 vCPU-minutes."]}}